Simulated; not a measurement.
{"formula": "Ag2Au3", "space_group": "P4/m", "property": "plasma frequency and Fermi velocity", "method": {"name": "r²SCAN", "program": "The DFT code and BoltzTraP2 26.3.1", "known_error": "In our tests on 28 metals, its plasma frequencies missed the measured ones by 13% in the median and were mostly too high, most of all in the magnets Fe and FeSn, at 1.7 and 2.6 times the measured."}, "notes": ["BoltzTraP2 interpolated the bands from 3441 irreducible k-points. The sums over the Fermi surface are at 300 K, without spin–orbit coupling. The plasma frequency is Drude's, unscreened. All electrons are taken to have one mean free path λ, which isn't calculated. Correlations that make electrons heavier are left out."], "structure": {"cell": {"a": 6.458, "c": 4.169}, "sites": [["Ag", "4j", 0.2002, 0.4002, 0], ["Au", "1a", 0, 0, 0], ["Au", "1d", 0.5, 0.5, 0.5], ["Au", "4k", 0.1006, 0.699, 0.5]], "relaxed_in": "r²SCAN", "starting_structure": "a calculated one from the Alexandria database"}, "values": {"plasma_frequency_eV": 7.64, "rms_fermi_velocity_1e5_m_per_s": 12.2, "resistivity_times_mean_free_path_1e-16_ohm_m2": 10.7, "lowest_plasma_frequency_eV": 7.55, "highest_plasma_frequency_eV": 7.69, "resistivity_times_mean_free_path_along_best_axis_1e-16_ohm_m2": 10.4, "resistivity_times_mean_free_path_along_worst_axis_1e-16_ohm_m2": 11.2}, "ground_state": {"method": "r²SCAN", "program": "dft", "energy_above_hull_meV_per_atom": 0, "magnetic_order": "none"}, "notes_on_the_results": {"notes": ["The plasma frequency is 7.69 eV in the ab plane and 7.55 along c, with a root mean square of 7.64. On their own k-mesh, these sums have 0.26 states per eV and atom at the Fermi level.", "The resistivity times λ is 10.4 × 10⁻¹⁶ Ω m² in the ab plane and 11.2 along c, with a harmonic mean of 10.7."]}, "run_times": {"this_property": ["r²SCAN single point with band energies (10 atoms, 250 k-points, bands at 63 k-points): 13 s on 4 vCPUs (AMD EPYC).", "r²SCAN single point with band energies, 13 runs (10 atoms, 250 k-points): from 11 s (bands at 162 k-points) to 39 s (bands at 688 k-points) on 16 vCPUs, summing to 3.9 min.", "BoltzTraP2, band interpolation and Boltzmann transport, 4 runs (10 atoms, 6 bands): from 14 s (63 irreducible k-points) to 27 s (1,174 irreducible k-points) on 4 vCPUs (AMD EPYC), summing to 73 s.", "BoltzTraP2, band interpolation and Boltzmann transport (10 atoms, 6 bands, 3,441 irreducible k-points): 47 s on 32 vCPUs (AMD EPYC).", "Together these used 93 vCPU-minutes."]}}